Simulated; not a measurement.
{"formula": "NiPS4", "space_group": "P-1", "property": "orbital make-up of the electronic states", "method": {"name": "r²SCAN+rVV10, with Löwdin's projections of the states", "program": "our DFT code", "known_error": "In our tests on 61 crystals, our DFT code and VASP agreed within 0.05 eV on a centre and 1 point on a share nine times in ten, but another choice of orbitals often changes a share by 10 to 60% of itself, and typically moves a centre by 0.1 eV, or by 0.3 for an early metal's d and 0.7 for a metal's p."}, "notes": ["Our DFT code projects the states on free atoms' orbitals, made orthogonal by Löwdin's method, and our own script averages over energy, so counts and shares are approximate.", "A shell's centre is the mean energy of the middle 80% of its filled states, over all its element's atoms, and its marks are the means around their 10% and 90% points. Its count includes its share of the bonds, so a formally empty shell has one too.", "Energies are from the valence-band top, and states are counted down to −12 eV, or −17 for P 3p and S 3p. A shell may have gaps between its marks, so its centre is a mean and needn't be a level. Weight in a distant band can pull a mark far out, and the centre too.", "The shares of the highest filled and the lowest empty state are means over any states that are degenerate with them. Those within 0.3 eV can differ, since a flatter band nearby can outweigh that state.", "The rest of the states lies in shells that aren't named, such as most elements' outer s, or in no orbital, as between the atoms. Most metals' empty p shells aren't projected on, so their neighbours' counts and shares take in part of that weight.", "The remaining notes are on the crystal's structure and ground state.", "r²SCAN's large moments can open a gap in a chalcogenide or pnictide of Fe, Co or Ni that is really a metal, as FeSe is, though a real gap may also be over twice as wide.", "r²SCAN+rVV10 can choose the wrong magnetic order, or give one to a crystal that really has none."], "structure": {"cell": {"a": 5.704, "b": 6.808, "c": 7.842, "alpha": 77.55, "beta": 84.3, "gamma": 77.12}, "sites": [["Ni", "1a", 0, 0, 0], ["Ni", "1h", 0.5, 0.5, 0.5], ["P", "2i", 0.2427, 0.7603, 0.7414], ["S", "2i", 0.0698, 0.2481, 0.1064], ["S", "2i", 0.2142, 0.782, 0.482], ["S", "2i", 0.3251, 1.0005, 0.8202], ["S", "2i", 0.4974, 0.4905, 0.7782]], "relaxed_in": "r²SCAN+rVV10", "starting_structure": "a calculated one from the Alexandria database"}, "values": {"filled_shells": {"Ni 3d": {"electrons_per_atom": 8.5, "centre_eV": -2.16, "lower_mark_eV": -4.2, "upper_mark_eV": -0.7}, "P 3p": {"electrons_per_atom": 2.8, "centre_eV": null, "lower_mark_eV": null, "upper_mark_eV": -3.8}, "S 3p": {"electrons_per_atom": 4.5, "centre_eV": -2.79, "lower_mark_eV": -6.1, "upper_mark_eV": -0.6}}, "shares_within_0.3_eV_of_the_valence_band_top_percent": {"S 3p": 64, "Ni 3d": 33, "P 3p": 1, "the rest": 2}, "shares_within_0.3_eV_of_the_conduction_band_bottom_percent": {"Ni 3d": 56, "S 3p": 41, "P 3p": 1, "the rest": 2}, "shares_of_the_highest_filled_state_percent": {"S 3p": 54, "Ni 3d": 43, "P 3p": 1, "the rest": 2}, "shares_of_the_lowest_empty_state_percent": {"Ni 3d": 62, "S 3p": 36, "the rest": 2}}, "ground_state": {"method": "r²SCAN+rVV10", "program": "our DFT code", "energy_above_hull_meV_per_atom": 115, "magnetic_order": "antiferromagnetic"}, "notes_on_the_results": {"notes": ["Part of P 3p lies far down, among the s bands, which pull its lower mark down to −13.6 eV, and can pull its centre too, which comes out at −7.94 eV, so neither is given as a value."]}, "run_times": {"this_property": ["Our DFT code, r²SCAN+rVV10 single point with density of states (24 atoms, 48 k-points, 384-point k-mesh for the density of states, spin-polarised): 2.4 min on 16 vCPUs (AMD EPYC)."]}}